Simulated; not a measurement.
{"formula": "AgCuS2", "space_group": "Pmmm", "property": "orbital make-up of the electronic states", "method": {"name": "r²SCAN, with Löwdin's projections of the states", "program": "our DFT code", "known_error": "In our tests on 61 crystals, our DFT code and VASP agreed within 0.05 eV on a centre and 1 point on a share nine times in ten, but another choice of orbitals often changes a share by 10 to 60% of itself, and typically moves a centre by 0.1 eV, or by 0.3 for an early metal's d and 0.7 for a metal's p."}, "notes": ["Our DFT code projects the states on free atoms' orbitals, made orthogonal by Löwdin's method, and our own script averages over energy, so counts and shares are approximate.", "A shell's centre is the mean energy of the middle 80% of its filled states, over all its element's atoms, and its marks are the means around their 10% and 90% points. Its count includes its share of the bonds, so a formally empty shell has one too.", "Energies are from the Fermi level, and states are counted down to −12 eV, or −17 for S 3p. A shell may have gaps between its marks, so its centre is a mean and needn't be a level. Weight in a distant band can pull a mark far out, and the centre too.", "Densities of states are of both spins, and are converged to about 5%, except beside narrow peaks and in dips. Those at the Fermi level are averaged over about 0.1 eV, so beside a steep edge they take in its tail.", "The rest of the states lies in shells that aren't named, such as most elements' outer s, or in no orbital, as between the atoms. Most metals' empty p shells aren't projected on, so their neighbours' counts and shares take in part of that weight."], "values": {"filled_shells": {"Ag 4d": {"electrons_per_atom": 9.7, "centre_eV": -4.41, "lower_mark_eV": -5.7, "upper_mark_eV": -2.9}, "Cu 3d": {"electrons_per_atom": 9.5, "centre_eV": -3.29, "lower_mark_eV": -5.0, "upper_mark_eV": -2.1}, "S 3p": {"electrons_per_atom": 4.7, "centre_eV": -3.78, "lower_mark_eV": -6.2, "upper_mark_eV": -1.1}}, "states_at_the_fermi_level_per_eV_per_atom": 0.41, "mean_states_per_eV_per_atom_in_ranges_from_the_fermi_level": {"−1.5 to 0 eV": 0.33, "−0.3 to 0 eV": 0.42, "0 to 0.3 eV": 0.43, "0 to 1.5 eV": 0.33}, "shares_at_the_fermi_level_percent": {"S 3p": 63, "Cu 3d": 18, "Ag 4d": 12, "the rest": 8}, "states_at_the_fermi_level_per_eV_per_atom_of_its_element": {"Ag 4d": 0.2, "Cu 3d": 0.29, "S 3p": 0.52}}, "structure": {"cell": {"a": 3.386, "b": 3.807, "c": 6.262}, "sites": [["Ag", "1a", 0, 0, 0], ["Cu", "1h", 0.5, 0.5, 0.5], ["S", "2r", 0, 0.5, 0.264]], "relaxed_in": "r²SCAN", "starting_structure": "a calculated one from the Alexandria database"}, "ground_state": {"method": "r²SCAN", "program": "our DFT code", "energy_above_hull_meV_per_atom": 66, "magnetic_order": "none"}, "notes_on_the_results": {"notes": ["Within 1.5 eV of the Fermi level the density of states, per eV and atom and averaged over about 0.1 eV, is highest (0.43) at +0.20 eV. Within 1.5 eV of the Fermi level it is lowest (0.069) at the upper end of that range."]}, "run_times": {"this_property": ["Our DFT code, r²SCAN single point with density of states (4 atoms, 594 k-points, 3,553-point k-mesh for the density of states): 27 s on 4 vCPUs (AMD EPYC)."]}}